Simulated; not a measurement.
{"material": "amorphous SiO₂/largely crystalline HfO₂ with an oxide layer of 75% Tb and 25% Sc", "family": "dipole layers between amorphous silica and largely crystalline hafnia", "design": {"dopant": "Sc", "codopant": "Tb", "share": 75}, "added_cations_1e14_per_cm2": {"Sc": 1.81, "Tb": 5.44}, "method": "Learned potentials made this structure. NEP89 quenched the two films, and PET-MAD relaxed them, and then, with every mass set to 25 u, melted the middle of the stack at 5000 K, held it at 3200 K for 4.5 ps, cooled it to 1400 K in 9 ps and then to 100 K, and relaxed it. r²SCAN in our DFT code at 500 eV (PAW, Γ point, dipole correction) then relaxed it for up to 12 steps, towards 0.12 eV/Å. Atoms tagged 0 stayed where the potentials put them, and those tagged 2 moved as one body. The undoped stacks' and crystalline oxides' values were calculated beforehand in our DFT code, with the same PAW files. A threshold shift is the vacuum step of a blank, which is the same stack with a layer of HfO₂, less this stack's. The learned potential is poor for open 4f shells, so it melted Y in place of Tb, and only the DFT relaxation tells the two apart. There Tb is trivalent, with its 4f electrons held in the core, so their levels are left out of the gap.", "check_against_measurements": "This method missed its check: for six elements, differences between mean shifts were 0.32 V off, where 0.25 was allowed and predicting no change gives 0.44. That supports a large change's direction, and not its size. The other quantities are unchecked. Measured with Sc alone, in other stacks: −0.05 V for a whole film of its oxide, with fixed charge taken out (Adachi et al., ECS Transactions 11(4), 157, 2007). No measured shift was compared for Tb.", "limits": "There is no silicon channel, gate metal or fixed charge, and the layer was put at the interface by hand. The potentials have no explicit long-range electrostatics. PET-MAD's energies favour large dipoles more than r²SCAN's do, so it probably exaggerates differences between layers. The slab's free faces can set its gap. The melt's height is fixed by an assumed volume for each oxide, which the added thickness mostly repeats.", "note": "This is one small glass. Its step scatters from glass to glass by 0.6 to 1.2 V, depending on the layer, so only the mean of many is a prediction. A state's shares are as our DFT code divides it among the atoms, and another division would give other shares.", "caution": "Some of these results are doubtful; see the notes after them.", "zero_of_the_shifts": "The blank only adds HfO₂ to HfO₂, which should shift nothing, yet its vacuum step lies 0.26 ± 0.05 V from that of the stack with no layer, for an unknown cause. So the zero of these shifts is unsure by about that much, and those from the blank were mostly more negative than the measured ones. This layer's mean shift is negative from the blank and positive from the stack with no layer, so the calculation doesn't show which way it moves a threshold.", "threshold_shift_of_all_cells_V": {"mean": -0.254, "standard_error": 0.078, "cells": 127, "mean_from_the_stack_with_no_layer": 0.014}, "r2SCAN": {"vacuum_step_hafnia_less_silica_eV": -0.98, "slab_gap_eV": 4.472, "highest_filled_state_shares": {"Si": 0.01, "O": 0.95, "Hf": 0.03, "Sc": 0.01, "Tb": 0.01}, "lowest_empty_state_shares": {"Si": 0.0, "O": 0.39, "Hf": 0.61, "Sc": 0.0, "Tb": 0.0}, "threshold_shift_V": -0.886, "largest_force_left_eV_per_angstrom": 0.061, "dopants": {"Sc": {"effective_coordination_number": 5.03, "oxygen_bond_angstrom": 2.076, "share_of_its_oxygens_on_Si": 0.27, "share_of_its_oxygens_on_Hf": 0.82}, "Tb": {"effective_coordination_number": 6.13, "oxygen_bond_angstrom": 2.327, "share_of_its_oxygens_on_Si": 0.35, "share_of_its_oxygens_on_Hf": 0.65}}, "Si_O_Si_bridges": 41, "oxygens_on_one_Si": 14, "O_O_bonds": 0}, "structure_from_the_learned_potentials": {"cell_angstrom": [10.5, 10.5, 29.0], "elements": "Si O O O O Si O Si O O O O O O O O Si O O O O Si Si O Si Si Si Si O O O O O O O O O Si O O O Si Si O O O Si O Si Si Si Si O O Si O O O O O O O Si Si O O Si Si O Si O O O O O O O Hf O O O O O O Hf Hf Hf Hf Hf Hf Hf O O Hf Hf Hf Hf Hf Hf Hf Hf Hf Hf O O O O O Hf O O O Hf O O Hf O O O O O O O O O O O O O Hf O O Hf O O O O O Hf O O O O O Sc O Tb O O O Tb Tb O Tb Sc O O O O Tb O Tb O O", "tags": "00000110011001011111111110001000100000011011111001110100100101001111111022111212111212111222212111111221221221112122111222122212221122221112211211111111111111111111", "positions_angstrom": [[9.438, 1.567, 7.334], [3.667, 6.087, 7.493], [10.252, 8.343, 5.714], [7.912, 2.169, 7.487], [0.241, 3.894, 8.615], [0.574, 6.781, 11.599], [3.781, 1.012, 18.186], [0.986, 3.529, 7.242], [6.335, 0.138, 7.248], [1.735, 5.045, 14.439], [5.666, 0.222, 14.385], [3.45, 8.221, 9.017], [4.907, 9.695, 5.357], [1.626, 2.071, 10.655], [9.073, 8.654, 8.213], [2.751, 3.674, 12.383], [3.073, 4.509, 13.736], [6.436, 0.586, 11.75], [0.537, 5.369, 10.785], [3.939, 5.79, 13.199], [3.526, 8.375, 13.647], [6.268, 6.902, 10.734], [6.884, 0.308, 13.302], [3.932, 3.648, 14.803], [10.011, 4.881, 9.627], [6.342, 1.71, 7.604], [2.511, 9.424, 8.427], [1.383, 8.343, 5.917], [8.644, 7.345, 15.077], [2.467, 2.821, 7.364], [5.47, 8.047, 7.297], [5.261, 2.635, 6.788], [6.456, 3.166, 11.267], [9.355, 0.16, 6.553], [1.267, 4.969, 6.568], [10.402, 2.577, 6.478], [9.43, 6.233, 8.954], [3.481, 10.419, 5.768], [10.253, 1.352, 8.728], [1.769, 10.259, 9.552], [5.463, 6.443, 9.393], [2.72, 5.62, 6.247], [3.41, 8.473, 15.307], [8.501, 3.96, 12.782], [6.035, 1.672, 9.205], [5.061, 7.53, 11.658], [2.828, 2.192, 11.76], [7.583, 8.795, 5.968], [6.082, 9.27, 6.433], [5.797, 1.769, 10.792], [3.676, 7.224, 12.523], [9.064, 7.701, 9.533], [2.229, 6.995, 5.483], [10.367, 0.288, 11.255], [9.071, 9.065, 6.624], [2.196, 9.582, 5.198], [0.053, 8.876, 14.392], [1.453, 8.596, 7.523], [3.56, 4.339, 5.58], [7.566, 7.785, 10.246], [3.37, 10.364, 7.409], [10.242, 7.897, 10.681], [4.518, 7.212, 8.306], [3.714, 2.834, 6.267], [2.159, 7.267, 11.793], [8.707, 4.084, 10.182], [8.93, 8.897, 14.64], [7.681, 4.157, 11.412], [4.797, 8.14, 16.052], [0.662, 0.895, 10.018], [4.217, 1.893, 10.993], [3.457, 1.497, 5.337], [0.177, 9.972, 21.775], [3.681, 2.198, 21.984], [9.566, 4.788, 14.992], [2.212, 7.429, 15.781], [3.752, 3.521, 18.208], [7.18, 0.726, 23.364], [1.86, 6.066, 19.399], [7.176, 9.972, 21.777], [8.826, 2.192, 16.286], [5.428, 3.614, 20.164], [1.959, 3.616, 20.158], [5.428, 7.133, 23.795], [7.141, 5.136, 19.583], [3.679, 0.725, 23.363], [8.963, 2.593, 18.234], [7.011, 10.014, 19.657], [0.485, 6.405, 15.069], [1.928, 8.564, 22.26], [8.929, 3.317, 22.28], [8.927, 4.691, 23.749], [1.93, 1.876, 23.799], [8.171, 5.659, 13.945], [5.429, 8.563, 22.26], [0.321, 9.973, 19.662], [2.041, 2.305, 18.434], [5.43, 2.217, 18.658], [5.28, 7.616, 18.085], [3.694, 5.027, 19.592], [3.618, 10.092, 19.661], [7.178, 5.983, 23.374], [3.678, 5.983, 23.374], [5.418, 8.749, 20.046], [8.928, 7.132, 23.795], [5.427, 9.937, 23.727], [8.901, 3.561, 20.105], [1.926, 4.691, 23.748], [5.43, 3.315, 22.28], [7.019, 3.74, 18.11], [5.389, 6.159, 19.83], [1.904, 0.805, 19.811], [0.178, 5.982, 23.373], [0.256, 3.637, 18.174], [3.676, 4.723, 21.794], [0.179, 0.726, 23.363], [0.451, 8.964, 17.907], [6.948, 6.369, 17.81], [10.278, 6.599, 13.001], [0.177, 4.724, 21.793], [5.428, 4.691, 23.748], [7.179, 4.725, 21.794], [9.023, 6.115, 19.468], [0.179, 2.201, 21.984], [8.931, 9.936, 23.728], [1.927, 7.132, 23.793], [0.142, 1.196, 14.288], [3.679, 7.446, 21.978], [0.177, 7.446, 21.976], [8.929, 8.562, 22.26], [6.864, 9.068, 17.881], [7.388, 1.172, 18.469], [1.93, 3.315, 22.28], [8.929, 1.875, 23.802], [7.178, 7.446, 21.977], [7.18, 2.201, 21.985], [5.411, 0.76, 20.049], [4.013, 6.009, 17.7], [0.195, 4.942, 19.689], [5.431, 1.875, 23.802], [1.93, 9.938, 23.728], [1.891, 8.786, 20.19], [8.901, 9.11, 19.952], [3.674, 9.971, 21.775], [1.899, 7.443, 17.885], [6.625, 5.125, 14.846], [3.732, 1.414, 15.257], [5.515, 2.184, 16.533], [7.783, 1.479, 13.973], [8.809, 9.725, 16.034], [1.035, 10.292, 12.963], [7.119, 0.706, 16.155], [7.03, 5.697, 11.622], [0.493, 0.15, 16.255], [9.342, 2.674, 14.401], [7.884, 9.443, 13.493], [2.761, 1.146, 13.007], [0.128, 6.5, 17.04], [2.677, 9.944, 15.464], [5.329, 4.538, 16.394], [10.261, 1.026, 18.406], [8.807, 7.625, 17.738], [1.857, 1.832, 16.517], [3.504, 8.679, 18.246]]}, "structure_after_r2SCAN": {"cell_angstrom": [10.5, 10.5, 29.0], "elements": "Si O O O O Si O Si O O O O O O O O Si O O O O Si Si O Si Si Si Si O O O O O O O O O Si O O O Si Si O O O Si O Si Si Si Si O O Si O O O O O O O Si Si O O Si Si O Si O O O O O O O Hf O O O O O O Hf Hf Hf Hf Hf Hf Hf O O Hf Hf Hf Hf Hf Hf Hf Hf Hf Hf O O O O O Hf O O O Hf O O Hf O O O O O O O O O O O O O Hf O O Hf O O O O O Hf O O O O O Sc O Tb O O O Tb Tb O Tb Sc O O O O Tb O Tb O O", "tags": "00000110011001011111111110001000100000011011111001110100100101001111111022111212111212111222212111111221221221112122111222122212221122221112211211111111111111111111", "positions_angstrom": [[9.438, 1.567, 7.334], [3.667, 6.087, 7.493], [10.252, 8.343, 5.714], [7.912, 2.169, 7.487], [0.241, 3.894, 8.615], [0.516, 6.835, 11.528], [3.591, 1.438, 17.825], [0.986, 3.529, 7.242], [6.335, 0.138, 7.248], [1.561, 5.255, 14.272], [5.492, 0.438, 14.302], [3.45, 8.221, 9.017], [4.907, 9.695, 5.357], [1.505, 2.166, 10.656], [9.073, 8.654, 8.213], [2.707, 3.982, 12.192], [2.93, 4.764, 13.604], [6.204, 0.691, 11.659], [0.426, 5.364, 10.824], [3.836, 6.08, 13.239], [3.281, 8.686, 13.388], [6.223, 7.0, 10.696], [6.69, 0.464, 13.199], [3.77, 3.914, 14.677], [9.968, 4.867, 9.614], [6.342, 1.71, 7.604], [2.511, 9.424, 8.427], [1.383, 8.343, 5.917], [8.53, 7.551, 14.913], [2.467, 2.821, 7.364], [5.47, 8.047, 7.297], [5.261, 2.635, 6.788], [6.34, 3.284, 11.213], [9.355, 0.16, 6.553], [1.267, 4.969, 6.568], [10.402, 2.577, 6.478], [9.43, 6.233, 8.954], [3.481, 10.419, 5.768], [10.253, 1.352, 8.728], [1.824, 10.322, 9.544], [5.451, 6.442, 9.385], [2.72, 5.62, 6.247], [3.181, 8.781, 15.072], [8.439, 4.109, 12.666], [5.992, 1.721, 9.174], [5.009, 7.671, 11.583], [2.746, 2.445, 11.682], [7.583, 8.795, 5.968], [6.082, 9.27, 6.433], [5.652, 1.906, 10.722], [3.577, 7.422, 12.401], [9.039, 7.706, 9.508], [2.229, 6.995, 5.483], [10.378, 0.24, 11.21], [9.071, 9.065, 6.624], [2.196, 9.582, 5.198], [-0.119, 9.121, 14.22], [1.453, 8.596, 7.523], [3.56, 4.339, 5.58], [7.534, 7.849, 10.199], [3.37, 10.364, 7.409], [10.224, 7.941, 10.603], [4.518, 7.212, 8.306], [3.714, 2.834, 6.267], [2.105, 7.287, 11.636], [8.611, 4.096, 10.088], [8.771, 9.11, 14.442], [7.59, 4.241, 11.317], [4.583, 8.443, 15.772], [0.657, 0.907, 10.009], [4.075, 2.119, 10.825], [3.457, 1.497, 5.337], [-0.065, 10.46, 21.483], [3.439, 2.687, 21.691], [9.407, 4.99, 14.889], [2.011, 7.72, 15.556], [3.534, 3.949, 17.939], [6.938, 1.214, 23.072], [1.649, 6.533, 19.218], [6.934, 10.46, 21.485], [8.753, 2.348, 16.064], [5.217, 4.084, 19.872], [1.713, 4.076, 19.866], [5.186, 7.621, 23.503], [6.915, 5.586, 19.314], [3.437, 1.213, 23.07], [8.743, 3.042, 17.954], [6.773, 10.467, 19.393], [0.32, 6.607, 14.968], [1.686, 9.052, 21.968], [8.686, 3.805, 21.987], [8.684, 5.179, 23.457], [1.687, 2.364, 23.507], [8.079, 5.868, 13.766], [5.186, 9.051, 21.967], [0.083, 10.413, 19.396], [1.806, 2.769, 18.162], [5.225, 2.658, 18.392], [5.051, 8.049, 17.829], [3.464, 5.471, 19.326], [3.393, 10.546, 19.353], [6.935, 6.471, 23.082], [3.435, 6.471, 23.081], [5.179, 9.203, 19.761], [8.685, 7.62, 23.503], [5.184, 10.425, 23.434], [8.682, 4.025, 19.816], [1.684, 5.179, 23.456], [5.187, 3.803, 21.988], [6.834, 4.19, 17.821], [5.163, 6.618, 19.562], [1.699, 1.248, 19.491], [-0.064, 6.47, 23.08], [0.033, 4.069, 17.888], [3.434, 5.211, 21.502], [-0.063, 1.214, 23.071], [0.212, 9.363, 17.668], [6.708, 6.813, 17.535], [10.18, 6.769, 12.915], [-0.065, 5.212, 21.501], [5.186, 5.179, 23.456], [6.936, 5.213, 21.501], [8.768, 6.572, 19.232], [-0.064, 2.689, 21.692], [8.689, 10.424, 23.436], [1.685, 7.62, 23.501], [0.023, 1.427, 14.019], [3.436, 7.935, 21.686], [-0.065, 7.934, 21.684], [8.686, 9.05, 21.968], [6.585, 9.574, 17.585], [7.198, 1.635, 18.291], [1.688, 3.803, 21.987], [8.687, 2.363, 23.509], [6.936, 7.934, 21.685], [6.938, 2.689, 21.693], [5.156, 1.21, 19.767], [3.742, 6.462, 17.484], [-0.039, 5.418, 19.374], [5.189, 2.364, 23.51], [1.687, 10.426, 23.436], [1.681, 9.246, 19.893], [8.653, 9.548, 19.668], [3.431, 10.459, 21.483], [1.697, 7.874, 17.697], [6.486, 5.395, 14.596], [3.565, 1.724, 15.229], [5.416, 2.583, 16.317], [7.627, 1.643, 13.794], [8.604, 9.939, 15.832], [1.138, 10.431, 12.926], [6.931, 0.955, 16.011], [6.979, 5.794, 11.56], [0.19, 0.56, 16.059], [9.213, 2.854, 14.178], [7.664, 9.587, 13.333], [2.74, 1.491, 12.986], [-0.041, 6.812, 16.953], [2.417, 10.236, 15.208], [5.159, 4.952, 16.16], [10.004, 1.464, 18.228], [8.605, 8.055, 17.484], [1.593, 2.23, 16.281], [3.291, 9.146, 17.928]]}, "notes_on_the_results": {"known_limit": "Where our DFT code holds a lanthanide's 4f shell in the core, it uses pslibrary's PAW files with an added f projector. That projector was set by agreement with VASP, so a repeat in VASP isn't wholly independent. "}, "run_times": ["melt and quench of 2 cells with the learned potential PET-MAD, 64 runs (164 atoms): 1,965 to 4,419 s each on 4 vCPUs (AMD EPYC, Intel Xeon).", "r²SCAN relaxation in our DFT code, 128 runs (164 atoms): 109 to 863 s each on 16 vCPUs (AMD EPYC, Intel Xeon).", "HSE06 single point in our DFT code, 4 runs (164 atoms): 542 to 845 s each on 16 vCPUs (AMD EPYC, Intel Xeon)."]}